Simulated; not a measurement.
{"formula": "BaYCuS3", "space_group": "Cmcm", "property": "vacancy", "of": {"defect": "Cu vacancy", "charge": 0}, "method": {"name": "r²SCAN supercell, relaxed in a fixed cell", "program": "dft", "known_error": "In 25 pure metals the vacancy's energy was 0.3 eV from the measured one on average and up to 1.1 eV off, and five vacancies other than O's in compounds with a gap were 0.2 to 1.1 eV too low; no alloy or metallic compound was checked, and of magnetic compounds only two oxides, whose O vacancies were 0.3 and 0.9 eV too high."}, "notes": ["It is in a supercell of 60 atoms that repeats every 10.2 Å.", "In the compound the chemical potential of Cu is at most its element's, and wherever it is lower, the vacancy costs less by as much.", "This functional tends to spread holes that may really be localised, with a distortion and a deep level, and no starting structure was made to localise a single one.", "Only the neutral defect was calculated, though in a crystal with a gap a charged one may cost less.", "The remaining notes are on the crystal's structure and ground state.", "r²SCAN puts Cu's and Ag's filled d levels too high, so such a compound's gap is typically 0.6 to 1.1 eV too narrow, and can close."], "caution": "Some of these results are doubtful; see the notes after them.", "structure": {"cell": {"a": 4.012, "b": 13.524, "c": 10.242}, "sites": [["Ba", "4c", 0, 0.256, 0.25], ["Y", "4a", 0, 0, 0], ["Cu", "4c", 0, 0.5322, 0.25], ["S", "4c", 0, 0.9347, 0.25], ["S", "8f", 0, 0.3687, 0.5644]], "relaxed_in": "r²SCAN", "starting_structure": "a calculated one from the Materials Project"}, "values": {"formation_energy_with_its_atom_put_in_its_element_eV": 1.05, "the_same_with_no_atom_moved_eV": 1.35, "element_as": "fcc Cu (space group Fm-3m)", "change_of_net_moment_muB": null}, "ground_state": {"method": "r²SCAN", "program": "dft", "energy_above_hull_meV_per_atom": 0, "magnetic_order": "none"}, "notes_on_the_results": {"notes": ["Relaxing moves the nearest atoms: 4 S by 0.12 Å outwards.", "It has no moment in this cell, where both spins share an odd number of electrons equally, though a lone vacancy would have at least one unpaired. The crystal's gap in r²SCAN is 1.41 eV, and the vacancy leaves 1.0 holes in the valence band or near it. Electrons or holes crowd the band of so small a cell, and an estimate of that, 0.12 eV, has been taken off the energy. Even so, the vacancy's energy can lie 0.5 eV from a lone one's.", "A learned potential (PET-OMat) gave DFT its first guess, and found no other low minimum by pushing the atoms around this vacancy."]}, "run_times": {"this_property": ["The learned potential PET-OMat, relaxations of a supercell with a vacancy (59 atoms, 1 defect position): 32 s on 16 vCPUs (Intel Xeon).", "r²SCAN relaxation in a fixed cell, 2 runs (6 k-points): 22 s (60 atoms, 4 steps) and 28 s (59 atoms, 5 steps) on 16 vCPUs (AMD EPYC).", "r²SCAN single point, 3 runs (59 atoms): from 27 s (16 k-points) to 35 s (6 k-points, spin-polarised) on 16 vCPUs (AMD EPYC), summing to 90 s.", "r²SCAN single point (59 atoms, 6 k-points): 44 s on 4 vCPUs (AMD EPYC).", "r²SCAN single point, 2 runs (12 atoms): 8 s (30 k-points) and 20 s (80 k-points) on 4 vCPUs (Intel Xeon).", "Together these used 51 vCPU-minutes.", "Its runs, timed or not, include those on the perfect crystal, but not any shared ones behind its element's energy."]}}